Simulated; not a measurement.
{"material": "amorphous Zn₇₀Sn₁₈In₁₂ oxide", "family": "amorphous oxide semiconductors", "design": {"base": "Zn", "second": "Sn", "second_percent": 18, "third": "In", "third_percent": 12, "fourth": null, "fourth_percent": 0}, "nominal_atomic_percent": {"In": 5.36, "O": 55.36, "Sn": 8.04, "Zn": 31.25}, "method": "One cell of this glass, which learned potentials quenched from the melt and DFT then relaxed. One cell's values scatter about the glass's. Springs kept the hot anions from pairing. So fast a quench leaves more disorder than a real glass has, and the composition may really crystallise or unmix. VASP then calculated the cells in r²SCAN+rVV10 at one k-point, without spin. A cell counts as relaxed if no force is over 0.15 eV/Å. A learned potential proposes how the ions follow a strain or a field, and directions in which it slides are pinned. That can leave one cell's modulus a fifth too high. The moduli are Voigt's averages, an upper bound. Neighbours are counted within 1.32 times the cation's usual distance to its three nearest anions, and their means are over the cations. The mean bond length averages each kind of bond's median. The formation energy is from the elements' crystals and molecules, whose runs had their own cutoff and k-meshes, with no correction. The electrons' responses are plain r²SCAN's. ε∞ is from our DFT code, by perturbation theory on a 3×3×3 mesh, with the cells as VASP had relaxed them. The ions' part of κ is VASP's, with Born charges from a finite field at one k-point. The spectrum is VASP's, of independent electrons on a 3×3×3 mesh, with the empty bands raised by HSE06's shift. Tauc's line is fitted where α is 30,000 to 200,000 per cm, and no gap is given where it ends well below the cells' lowest transitions. The index is at 633 nm, from our DFT code's ε∞, with that spectrum's dispersion.", "check_against_measurements": {"summary": "Against measurements on dense films and bulk glasses of oxides and oxynitrides, this method's mean error, and its root-mean-square error in a change, were: density 1% low and 5% (45 cases); Young's modulus 18% low and 21% (29 cases); index 1% high and 3% (34 cases); dielectric constant κ 3% low and 37% (76 cases); Tauc gap 13% low and 23% (31 cases, and 1 with no value). Over amorphous materials of all sorts, they were 1% high and 2% for 50 bond lengths, and 1% high and 13% for 53 coordination numbers. No formation energy or thermal conductivity was compared. Those cases had ε∞ from VASP's finite field at one k-point, so the index and κ with our DFT code's ε∞ haven't been compared with measurements.", "properties": {"density": {"bar": "met", "least_change_taken_as_resolved": "12%"}, "Young's modulus": {"bar": "missed, with an error in a change of 21% (23% among films), against a bar of 11% and 64% for predicting no change", "least_change_taken_as_resolved": "26%"}, "refractive index": {"bar": "missed, with an error in a change of 4.1% among films, against a bar of 3.5% and 19% for predicting no change", "least_change_taken_as_resolved": "7%"}, "dielectric constant κ": {"bar": "missed, with an error in a change of 37% (45% among films), against a bar of 15% and 90% for predicting no change", "least_change_taken_as_resolved": "57%"}, "mean bond length": {"bar": "missed, with an error in a change of 2.7% among films, against a bar of 2% and 22% for predicting no change", "least_change_taken_as_resolved": "4%"}, "mean coordination number": {"bar": "missed, with an error in a change of 13% (15% among films), against a bar of 10% and 69% for predicting no change", "least_change_taken_as_resolved": "17%"}}}, "atoms_in_the_cell": {"In": 4, "O": 56, "Sn": 9, "Zn": 32}, "density_g_per_cm3": 5.888, "youngs_modulus_gpa": 102.302, "mean_coordination": 4.644, "mean_bond_length_angstrom": 2.023, "formation_energy_ev_per_atom": -1.611, "static_dielectric_constant": 12.68, "refractive_index": 2.137, "bulk_modulus_gpa": 103.18, "shear_modulus_gpa": 38.322, "electronic_dielectric_constant": 4.278, "hse06_gap_between_levels_at_gamma_ev": 2.235, "failures": [], "structure_from_the_learned_potential": {"cubic_cell_side_angstrom": 10.87, "positions_angstrom": {"In": [[8.682, 2.435, 6.642], [10.448, 8.39, 2.401], [10.775, 10.173, 7.875], [6.908, 7.18, 3.952]], "O": [[0.941, 2.759, 5.176], [7.574, 3.997, 7.469], [3.378, 6.185, 2.277], [1.531, 0.632, 3.422], [9.4, 9.201, 6.632], [6.156, 3.274, 1.046], [2.227, 6.459, 7.562], [6.161, 5.003, 3.537], [4.261, 9.128, 1.874], [9.946, 2.475, 2.321], [2.682, 5.586, 4.936], [3.074, 6.926, 10.488], [5.065, 7.526, 5.087], [3.06, 3.988, 10.267], [7.254, 10.122, 1.188], [8.88, 3.736, 4.826], [10.315, 10.674, 9.854], [5.552, 2.682, 9.025], [4.461, 7.793, 8.007], [10.247, 6.064, 6.104], [4.222, 0.863, 1.393], [7.124, 1.772, 2.949], [8.613, 4.545, 1.395], [0.547, 5.706, 0.114], [6.141, 2.337, 5.639], [8.901, 0.909, 5.118], [6.415, 7.196, 1.953], [1.402, 9.036, 1.527], [2.887, 9.742, 9.586], [7.254, 7.011, 8.347], [10.826, 3.131, 10.597], [9.705, 5.715, 8.917], [1.302, 4.003, 7.702], [5.76, 8.294, 10.454], [9.359, 8.154, 0.517], [1.681, 3.595, 1.83], [4.68, 5.118, 7.566], [3.623, 2.34, 6.7], [9.653, 10.393, 2.29], [5.432, 5.644, 0.046], [7.053, 9.594, 4.383], [0.135, 5.714, 2.979], [7.556, 6.455, 5.768], [10.423, 1.756, 7.664], [8.314, 1.546, 10.591], [7.839, 0.803, 7.696], [3.975, 2.948, 3.671], [5.378, 0.099, 9.654], [0.598, 8.41, 8.99], [1.432, 10.856, 6.63], [0.92, 8.386, 4.317], [2.049, 1.578, 8.972], [3.738, 10.633, 4.419], [1.585, 0.711, 0.757], [6.128, 9.601, 6.849], [9.054, 7.453, 3.726]], "Sn": [[8.055, 2.603, 1.369], [2.583, 7.938, 8.852], [2.799, 10.512, 2.136], [1.565, 2.056, 7.056], [10.693, 4.361, 1.472], [5.467, 3.346, 7.2], [8.53, 5.81, 7.368], [4.527, 7.349, 0.99], [7.839, 10.38, 6.133]], "Zn": [[4.28, 1.54, 5.051], [6.856, 1.27, 9.293], [3.632, 0.68, 9.25], [2.423, 5.324, 0.72], [7.82, 10.727, 3.003], [1.825, 6.695, 3.549], [1.169, 9.906, 10.588], [4.963, 3.775, 10.483], [0.131, 0.837, 2.014], [10.331, 7.154, 10.065], [1.172, 5.287, 6.207], [1.741, 10.142, 4.88], [8.994, 10.307, 0.342], [1.91, 2.458, 10.824], [10.13, 2.253, 4.298], [10.157, 7.936, 5.373], [3.82, 6.522, 6.277], [2.939, 4.792, 8.514], [4.172, 4.943, 3.689], [5.454, 9.325, 8.731], [10.054, 1.721, 9.589], [5.636, 6.492, 9.205], [6.26, 7.614, 6.759], [0.236, 4.504, 9.263], [9.561, 5.498, 4.288], [7.022, 3.421, 4.25], [6.685, 5.22, 1.576], [7.439, 8.185, 0.599], [5.155, 2.196, 2.338], [2.036, 2.712, 3.54], [5.087, 9.452, 4.932], [5.434, 10.352, 0.677]]}}, "structure_relaxed_by_dft": {"cubic_cell_side_angstrom": 10.839, "positions_angstrom": {"In": [[8.672, 2.427, 6.63], [10.418, 8.321, 2.387], [10.725, 10.153, 7.85], [6.876, 7.157, 3.942]], "O": [[0.941, 2.765, 5.179], [7.546, 3.982, 7.442], [3.381, 6.173, 2.275], [1.507, 0.657, 3.421], [9.35, 9.165, 6.624], [6.148, 3.261, 1.041], [2.211, 6.44, 7.533], [6.151, 4.989, 3.527], [4.245, 9.108, 1.877], [9.92, 2.469, 2.316], [2.67, 5.544, 4.916], [3.062, 6.918, 10.457], [5.029, 7.501, 5.052], [3.047, 3.973, 10.24], [7.234, 10.101, 1.174], [8.868, 3.722, 4.816], [10.289, 10.634, 9.83], [5.535, 2.667, 8.997], [4.446, 7.771, 7.965], [10.205, 6.038, 6.091], [4.199, 0.876, 1.375], [7.106, 1.759, 2.952], [8.588, 4.544, 1.401], [0.554, 5.703, 0.102], [6.137, 2.295, 5.623], [8.892, 0.894, 5.107], [6.394, 7.185, 1.946], [1.401, 9.003, 1.536], [2.891, 9.714, 9.562], [7.247, 7.027, 8.341], [10.796, 3.135, 10.582], [9.654, 5.672, 8.908], [1.317, 3.989, 7.685], [5.738, 8.282, 10.417], [9.331, 8.121, 0.509], [1.679, 3.608, 1.842], [4.683, 5.11, 7.532], [3.619, 2.316, 6.68], [9.633, 10.332, 2.296], [5.414, 5.628, 0.038], [7.022, 9.557, 4.365], [0.128, 5.758, 2.94], [7.491, 6.424, 5.767], [10.401, 1.755, 7.651], [8.305, 1.542, 10.569], [7.833, 0.791, 7.681], [3.977, 2.937, 3.667], [5.369, 0.107, 9.628], [0.59, 8.387, 8.938], [1.429, 10.817, 6.617], [0.92, 8.355, 4.309], [2.031, 1.567, 8.957], [3.708, 10.603, 4.358], [1.58, 0.705, 0.762], [6.07, 9.602, 6.815], [9.011, 7.429, 3.725]], "Sn": [[8.038, 2.593, 1.373], [2.572, 7.919, 8.818], [2.792, 10.493, 2.15], [1.569, 2.046, 7.043], [10.661, 4.366, 1.464], [5.452, 3.325, 7.173], [8.493, 5.797, 7.353], [4.517, 7.338, 0.984], [7.799, 10.352, 6.11]], "Zn": [[4.281, 1.518, 5.031], [6.853, 1.264, 9.283], [3.629, 0.692, 9.233], [2.426, 5.316, 0.72], [7.806, 10.685, 2.994], [1.845, 6.688, 3.54], [1.17, 9.868, 10.563], [4.948, 3.758, 10.455], [0.116, 0.825, 2.003], [10.299, 7.134, 10.016], [1.157, 5.251, 6.181], [1.696, 10.119, 4.862], [8.971, 10.274, 0.337], [1.91, 2.45, 10.81], [10.12, 2.227, 4.283], [10.126, 7.913, 5.366], [3.798, 6.507, 6.247], [2.948, 4.783, 8.488], [4.17, 4.925, 3.681], [5.433, 9.307, 8.7], [10.048, 1.715, 9.583], [5.621, 6.47, 9.167], [6.227, 7.605, 6.745], [0.257, 4.497, 9.233], [9.529, 5.484, 4.263], [7.009, 3.408, 4.243], [6.677, 5.215, 1.552], [7.418, 8.16, 0.584], [5.151, 2.182, 2.335], [2.036, 2.719, 3.541], [5.054, 9.427, 4.901], [5.413, 10.322, 0.674]]}}, "run_times": ["r²SCAN response to a field in our DFT code, 4 runs (101 to 103 atoms): 27 to 35 s each on one H100."]}